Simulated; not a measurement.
{"formula": "K4Pu3HfS8", "space_group": "R-3m", "property": "band gap", "method": {"name": "HSE06, without phonons or spin–orbit coupling", "program": "dft", "known_error": "In our tests HSE06 left no gap in two magnets that are measured to have one of about 1 eV or more."}, "notes": ["The calculation keeps the crystal's symmetry, so it could miss a gap that needs orbitals or charges to order, or atoms to pair.", "The remaining notes are on the crystal's structure and ground state.", "A partly filled 5f shell has several states in r²SCAN, and a calculation can end in one that is up to 0.1 eV per atom above the lowest, with another gap and another ranking of the magnetic orders. In our tests, r²SCAN's volumes for metals with moments on plutonium ran from 6% too small to 10% too large.", "The ground state's moments on plutonium are the spins alone, without the orbital moments that spin–orbit coupling brings. The real moments on plutonium, and their order, may be quite different, and in many such metals they vanish.", "DFT can miss strong correlation in the 5f bands of plutonium, so the real states at the Fermi level may be quite different.", "r²SCAN+rVV10 can give a metal moments that are too large, or that the real one lacks, and can choose the wrong order."], "caution": "The crystal's structure or ground state is in some doubt; see the notes after the results.", "structure": {"cell": {"a": 8.098, "c": 21.704}, "sites": [["K", "3a", 0, 0, 0], ["K", "9e", 0.5, 0, 0], ["Pu", "9d", 0.5, 0, 0.5], ["Hf", "3b", 0, 0, 0.5], ["S", "6c", 0, 0, 0.2375], ["S", "18h", 0.1542, 0.8458, 0.5667]], "relaxed_in": "r²SCAN+rVV10", "starting_structure": "a calculated one from the Alexandria database"}, "values": {"band_gap_eV": 0.0}, "ground_state": {"method": "r²SCAN+rVV10", "program": "dft", "energy_above_hull_meV_per_atom": 9, "band_gap_eV": 0.0, "band_gap_with_spin_orbit_eV": 0.0, "magnetic_order": "ferromagnetic", "kind_of_order_is_decided_in_this_method": false}, "notes_on_the_results": {"notes": ["It isn't counted as a half-metal in HSE06: the minority spin has a gap of 3.52 eV, but the Fermi level lies at or beyond its upper edge.", "The remaining notes are on the crystal's structure and ground state.", "The magnetic order is undecided, since the lowest states are too close to rank with confidence.", "Spin–orbit coupling takes the ground state's density of states at the Fermi level from 0.52 to 0.78 per eV per atom. So large a change may come from a sharp peak, and is then unreliable."]}, "run_times": {"this_property": ["HSE06 single point with band energies (16 atoms, 50 k-points, bands at 10 k-points, spin-polarised): 40 min on 16 vCPUs (Intel Xeon).", "HSE06 single point with band energies (16 atoms, 50 k-points, bands at 10 k-points, spin-polarised): 9.0 min on 32 vCPUs (AMD EPYC).", "PBEsol+U single point, 3 runs (16 atoms, 9 k-points, spin-polarised): 7 to 28 s each on 4 vCPUs, summing to 48 s.", "PBEsol+U search for the lowest filling of the orbitals (16 atoms, 9 k-points, spin-polarised, light settings): 2.3 min on 4 vCPUs (Intel Xeon).", "Together these used 16 vCPU-hours."]}}